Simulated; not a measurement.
{"formula": "Ce8C4O3", "space_group": "C2/m", "property": "orbital make-up of the electronic states", "method": {"name": "r²SCAN, with Löwdin's projections of the states", "program": "our DFT code", "known_error": "In our tests on 61 crystals, our DFT code and VASP agreed within 0.05 eV on a centre and 1 point on a share nine times in ten, but another choice of orbitals often changes a share by 10 to 60% of itself, and typically moves a centre by 0.1 eV, or by 0.3 for an early metal's d and 0.7 for a metal's p."}, "notes": ["Our DFT code projects the states on free atoms' orbitals, made orthogonal by Löwdin's method, and our own script averages over energy, so counts and shares are approximate.", "A shell's centre is the mean energy of the middle 80% of its filled states, over all its element's atoms, and its marks are the means around their 10% and 90% points. Its count includes its share of the bonds, so a formally empty shell has one too.", "What a shell has below the lowest energy that is counted, as in the 2s bands of N, O and F, is left out, so its count can be short.", "Energies are from the Fermi level, and states are counted down to −12 eV. A shell may have gaps between its marks, so its centre is a mean and needn't be a level. Weight in a distant band can pull a mark far out, and the centre too.", "Densities of states are of both spins, and are converged to about 5%, except beside narrow peaks and in dips. Those at the Fermi level are averaged over about 0.1 eV, so beside a steep edge they take in its tail.", "The rest of the states lies in shells that aren't named, such as most elements' outer s, or in no orbital, as between the atoms. Most metals' empty p shells aren't projected on, so their neighbours' counts and shares take in part of that weight.", "The d shell of Ce is wide enough to take in part of the neighbours' states, so its weight in the filled states and at the Fermi level can be too high.", "These states are calculated without spin–orbit coupling, which would split Ce 4f.", "The remaining notes are on the crystal's structure and ground state.", "r²SCAN leaves the 4f electron of trivalent Ce at the Fermi level, which can make an insulator a metal. A partly filled 4f shell has several states in r²SCAN, and a calculation can end in one that is up to 0.1 eV per atom above the lowest.", "r²SCAN can give a metal moments that are too large, or that the real one lacks, and can choose the wrong order."], "caution": "The crystal's structure or ground state is in some doubt; see the notes after the results.", "structure": {"cell": {"a": 10.226, "b": 10.258, "c": 7.241, "beta": 134.76}, "sites": [["Ce", "4g", 0, 0.2463, 0], ["Ce", "4h", 0, 0.2504, 0.5], ["Ce", "4i", 0.2447, 0, 0.4875], ["Ce", "4i", 0.2492, 0, 1.0011], ["C", "2a", 0, 0, 0], ["C", "2d", 0, 0.5, 0.5], ["C", "4e", 0.25, 0.25, 0], ["O", "2c", 0, 0, 0.5], ["O", "4f", 0.25, 0.25, 0.5]], "relaxed_in": "r²SCAN", "starting_structure": "a calculated one from the Alexandria database"}, "values": {"filled_shells": {"Ce 5d": {"electrons_per_atom": 2.0, "centre_eV": -2.54, "lower_mark_eV": -7.5, "upper_mark_eV": -0.5}, "Ce 4f": {"electrons_per_atom": 1.0, "centre_eV": -0.69, "lower_mark_eV": -2.9, "upper_mark_eV": -0.1}, "C 2p": {"electrons_per_atom": 3.0, "centre_eV": -1.84, "lower_mark_eV": -2.8, "upper_mark_eV": -0.9}, "O 2p": {"electrons_per_atom": 4.7, "centre_eV": -4.91, "lower_mark_eV": -5.6, "upper_mark_eV": -4.2}}, "states_at_the_fermi_level_per_eV_per_atom": 0.96, "mean_states_per_eV_per_atom_in_ranges_from_the_fermi_level": {"−1.5 to 0 eV": 0.73, "−0.3 to 0 eV": 0.9, "0 to 0.3 eV": 0.98, "0 to 1.5 eV": 3.94}, "shares_at_the_fermi_level_percent": {"Ce 4f": 73, "Ce 5d": 23, "C 2p": 2, "the rest": 1}, "states_at_the_fermi_level_per_eV_per_atom_of_its_element": {"Ce 5d": 0.41, "Ce 4f": 1.31, "C 2p": 0.077, "O 2p": 0.02}}, "ground_state": {"method": "r²SCAN", "program": "our DFT code", "energy_above_hull_meV_per_atom": 20, "magnetic_order": "ferromagnetic", "kind_of_order_is_decided_in_this_method": false}, "notes_on_the_results": {"notes": ["Within 1.5 eV of the Fermi level the density of states, per eV and atom and averaged over about 0.1 eV, is highest (6.67) at +0.95 eV. Within 1.5 eV of the Fermi level it is lowest (0.55) at −0.75 eV.", "The remaining notes are on the crystal's structure and ground state.", "The magnetic order is undecided, since the lowest states are too close to rank with confidence."]}, "run_times": {"this_property": ["Our DFT code, r²SCAN single point with density of states (15 atoms, 252 k-points, 1,573-point k-mesh for the density of states, spin-polarised): 5.7 min on 16 vCPUs (Intel Xeon)."]}}